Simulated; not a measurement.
{"formula": "Y2CoIrGa4", "space_group": "Amm2", "property": "relaxed structure and formation energy", "method": {"name": "r²SCAN", "program": "dft", "known_error": "On magnetic metals in our tests, it missed measured formation enthalpies by 0.08 eV per atom and volumes by 2% on average. Its competing phases and elements may have used any of our builds. Put on one zero, their energies agreed within 0.13 meV per atom in nine of ten, but about one magnetic run in fifty ended in another state."}, "notes": ["A learned potential took the relaxation's first steps, and DFT finished it. No distortion of lower symmetry was looked for, except any that an order of spins or orbitals brings, so the crystal may be unstable against one.", "The values with spin–orbit coupling rest on a further run, with no atom moved and the spins started along c. All the others leave it out.", "The hull is built from a list of measured and predicted phases of these elements, in the same method. Most of those were relaxed by a learned potential and then loosely by DFT, which in a few left the potential's cell as it was.", "In our tests the cohesive energies of 22 transition metals missed by 0.4 eV per atom on average, and a compound carries its elements' errors in proportion.", "The states at the Fermi level are averaged over about 0.1 eV.", "A label such as Y1 counts that element's sites, in the structure's order.", "The formation energy is relative to hcp Y (ferromagnetic in r²SCAN, unlike the real metal; the moments lower that metal by about 40 meV per Y atom), ferromagnetic fcc Co (lower in r²SCAN than its usual form), fcc Ir and α-Ga.", "Our list of phases has no other structure of this formula, so none was compared.", "r²SCAN puts the magnetic metals Cr, Fe and Co too low in energy beside many of their compounds, so one that has been made can seem unstable, most of all where that element is among its competing phases. In our tests, the formation energies of CoSb, Co₂P, Zr₂Co, HfCo₂, FeGe, FeSi and Cr₃Si lay about 0.1 to 0.2 eV per atom above measured ones, but those of Pt's alloys with Cr or Fe (CrPt₃, FePt, FePt₃ and Fe₃Pt) lay about as far below.", "r²SCAN can give a metal moments that are too large, or that the real one lacks, and can choose the wrong order."], "values": {"formation_energy_eV_per_atom": -0.662, "energy_above_hull_meV_per_atom": 54, "cohesive_energy_eV_per_atom": 4.59, "band_gap_eV": 0.0, "states_at_fermi_level_per_eV_per_atom": 0.68, "unenhanced_sommerfeld_coefficient_mJ_per_K2_per_mol_of_atoms": 1.6, "density_g_per_cm3": 8.25, "volume_Å3_per_atom": 17.82, "magnetic_order": "antiferromagnetic", "kind_of_order_is_decided_in_this_method": true, "net_moment_μB_per_formula_unit": 0.0, "formation_energy_with_spin_orbit_eV_per_atom": -0.661, "band_gap_with_spin_orbit_eV": 0.0, "states_at_fermi_level_with_spin_orbit_per_eV_per_atom": 0.67, "dimensions_of_bonding": 3, "is_polar": true, "nearest_neighbours_Å": {"Co–Ga": 2.48, "Ga–Ga": 2.52, "Ir–Ga": 2.57, "Y–Ir": 2.87, "Y–Co": 2.9}, "neighbours": {"Y1": "3 Co (1 at 2.90 and 2 at 3.02 Å), 10 Ga (4 at 2.98, 2 at 3.14 and 4 at 3.29 Å), 2 Ir at 3.62 Å and 2 Y at 3.69 Å", "Y2": "3 Ir (1 at 2.87 and 2 at 3.04 Å), 10 Ga (4 at 3.03, 2 at 3.15 and 4 at 3.35 Å), 2 Co at 3.63 Å and 2 Y at 3.69 Å", "Co": "6 Ga (2 at 2.48 and 4 at 2.54 Å) and 3 Y (1 at 2.90 and 2 at 3.02 Å)", "Ir": "6 Ga (4 at 2.57 and 2 at 2.60 Å) and 3 Y (1 at 2.87 and 2 at 3.04 Å)", "Ga1": "4 Ga (1 at 2.52, 1 at 3.01 and 2 at 3.09 Å), 2 Co at 2.54 Å, 1 Ir at 2.60 Å and 5 Y (2 at 3.03, 1 at 3.14 and 2 at 3.29 Å)", "Ga2": "1 Co at 2.48 Å, 2 Ir at 2.57 Å, 4 Ga (1 at 2.72, 1 at 3.01 and 2 at 3.09 Å) and 5 Y (2 at 2.98, 1 at 3.15 and 2 at 3.35 Å)"}, "lowest_mixture_of_other_formulas": [{"formula": "Y2Ir3Ga5", "space_group": "Ibam", "share_of_atoms": 0.312, "formation_energy_eV_per_atom": -0.843, "structure_is_from": "Alexandria"}, {"formula": "Y3IrGa5", "space_group": "P-62m", "share_of_atoms": 0.281, "formation_energy_eV_per_atom": -0.837, "structure_is_by_analogy": true}, {"formula": "YGa2", "space_group": "P6/mmm", "share_of_atoms": 0.281, "formation_energy_eV_per_atom": -0.773, "structure_is_from": "the Materials Project"}, {"formula": "Co", "share_of_atoms": 0.125}], "energy_above_that_mixture_meV_per_atom": 54}, "structure": {"cell": {"a": 6.716, "b": 4.174, "c": 10.171}, "sites": [["Y", "2a", 0, 0, 0], ["Y", "2b", 0.5, 0, 0.1504], ["Co", "2a", 0, 0, 0.2854], ["Ir", "2b", 0.5, 0, 0.8679], ["Ga", "4c", 0.188, 0, 0.7172], ["Ga", "4c", 0.2975, 0, 0.4298]], "relaxed_in": "r²SCAN", "before_relaxation": {"source": "a calculated one from the Open Quantum Materials Database", "space_group": "Amm2", "cell": {"a": 6.745, "b": 4.203, "c": 10.101}, "sites": [["Y", "2a", 0, 0, 0], ["Y", "2b", 0.5, 0, 0.1532], ["Co", "2a", 0, 0, 0.2835], ["Ir", "2b", 0.5, 0, 0.8674], ["Ga", "4c", 0.1881, 0, 0.7144], ["Ga", "4c", 0.2962, 0, 0.4345]]}}, "notes_on_the_results": {"notes": ["Against the structure on which the magnetic orders were first compared, the lowest one's relaxation shifts atoms by up to 0.06 Å."]}, "run_times": {"relaxation_and_ground_state": ["The learned potential PET-OMat, first guess at the structure, which DFT may not use (8 atoms): 10 s on 4 vCPUs (AMD EPYC).", "r²SCAN single point, 6 runs (8 atoms): from 12 s (240 k-points, light settings) to 38 s (288 k-points, spin-polarised, light settings) on 4 vCPUs (AMD EPYC), summing to 2.5 min.", "r²SCAN single point, 10 runs (spin-polarised): from 17 s (16 atoms, 120 k-points, light settings) to 82 s (16 atoms, 378 k-points) on 16 vCPUs (AMD EPYC), summing to 5.2 min.", "r²SCAN relaxation, 3 runs (spin-polarised): from 23 s (8 atoms, 300 k-points, 7 steps) to 1.8 min (16 atoms, 175 k-points, 8 steps) on 16 vCPUs (AMD EPYC), summing to 3.9 min.", "r²SCAN single point with band energies (16 atoms, 378 k-points, bands at 222 k-points, spin-polarised): 3.3 min on 16 vCPUs (AMD EPYC).", "r²SCAN single point with density of states (16 atoms, 90 k-points, 720-point k-mesh for the density of states, spin-polarised): 78 s on 16 vCPUs (AMD EPYC).", "r²SCAN+SOC single point with density of states (16 atoms, 90 k-points, 720-point k-mesh for the density of states): 2.3 min on 16 vCPUs (AMD EPYC).", "Together these used 4.5 vCPU-hours."]}}